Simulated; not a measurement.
{"formula": "TlZnInBr4", "space_group": "P2_1/m", "property": "spin–orbit splittings at the band edges", "method": {"name": "r²SCAN with spin–orbit coupling", "program": "dft", "known_error": "In our tests on 11 semiconductors with no atom heavier than tellurium, r²SCAN's split-off energies were typically 5% under the measured ones (in Carrier and Wei, arXiv:cond-mat/0403409), while its gaps are usually too narrow, and its spin splittings have had only one test against measurement (Sakano et al., arXiv:1205.3005)."}, "notes": ["The bands, and so the gap, were made self-consistent with spin–orbit coupling, with no atom moved.", "The crystal has an inversion, which with time reversal keeps every level twofold, so no band's spins are split.", "Coordinates of k are in the reciprocal axes of the conventional cell.", "The remaining notes are on the crystal's structure and ground state.", "Without spin–orbit coupling, the gap in r²SCAN+rVV10 of a halide of Tl or Pb is typically about 10% too narrow.", "With spin–orbit coupling a gap in r²SCAN+rVV10 is usually too narrow, so it needn't be nearer the real one than the gap without."], "structure": {"cell": {"a": 6.914, "b": 7.256, "c": 9.336, "beta": 109.62}, "sites": [["Tl", "2e", 0.1979, 0.25, 0.0363], ["Zn", "2e", 0.7965, 0.25, 0.2167], ["In", "2e", 0.2833, 0.25, 0.5795], ["Br", "2e", 0.5691, 0.25, 0.3598], ["Br", "2e", 0.6283, 0.25, 0.9458], ["Br", "4f", -0.0295, 0.0075, 0.7121]], "relaxed_in": "r²SCAN+rVV10", "starting_structure": "a calculated one from the Alexandria database"}, "values": {"r²SCAN_gap_without_the_coupling_eV": 3.22, "r²SCAN_gap_with_the_coupling_eV": 2.97, "valence_top_at": "near k = (0, 0.46, 0.5)", "conduction_bottom_at": "near k = (0.5, 0.29, 0)", "valence_spin_splitting_meV": 0, "valence_spin_splitting_coefficient_α_eV_Å": 0, "conduction_spin_splitting_meV": 0, "conduction_spin_splitting_coefficient_α_eV_Å": 0}, "ground_state": {"method": "r²SCAN+rVV10", "program": "dft", "energy_above_hull_meV_per_atom": 4, "magnetic_order": "none"}, "notes_on_the_results": {"notes": ["Without the coupling, neither edge is a threefold level that lies clear of the other bands, so no split-off energy is given."]}, "run_times": {"this_property": ["r²SCAN single point, 2 runs (14 atoms): 10 s (24 k-points) and 37 s (90 k-points) on 4 vCPUs (Intel Xeon).", "r²SCAN single point with band energies, 3 runs (14 atoms, 24 k-points): from 7 s (bands at 38 k-points) to 20 s (bands at 77 k-points) on 16 vCPUs (Intel Xeon), summing to 34 s.", "r²SCAN+SOC single point with band energies (14 atoms, 24 k-points, with a search for the band edges over many further k-points): 39 s on 16 vCPUs (Intel Xeon).", "Together these used 23 vCPU-minutes."]}}